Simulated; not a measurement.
{"formula": "LiTiF5", "space_group": "C2/c", "property": "point defect", "of": {"defect": "S on F's site", "site": ["F", "4e", 0, 0.9296, 0.25]}, "method": {"name": "HSE06 supercell at one k-point, with the atoms held where r²SCAN left them after a search in PBEsol, and corrected for its size", "program": "VASP 6.6.1, with our DFT code for the band gap and the permittivities, and pydefect 0.10.1 for the correction"}, "notes": ["The remaining notes are on the crystal's structure and ground state.", "The gap of a halide in r²SCAN is typically 25 to 35% too narrow, by our tests."], "caution": "Some of these results are doubtful; see the notes after them.", "values": {"host_band_gap_eV": 6.38, "stable_charges": [3, 1, 0, -1], "further_charges_may_be_stable": true, "transition_levels": [{"charges": "+3/+1", "above_valence_band_eV": 3.62, "below_conduction_band_eV": 2.75}, {"charges": "+1/0", "above_valence_band_eV": 3.76, "below_conduction_band_eV": 2.62}, {"charges": "0/-1", "above_valence_band_eV": 4.36, "below_conduction_band_eV": 2.01}]}, "structure": {"cell": {"a": 8.129, "b": 6.733, "c": 7.559, "beta": 118.66}, "sites": [["Li", "4e", 0, 0.4414, 0.25], ["Ti", "4a", 0, 0, 0], ["F", "4e", 0, 0.9296, 0.25], ["F", "8f", 0.0299, 0.2632, 0.4564], ["F", "8f", 0.2445, 0.4653, 0.861]], "relaxed_in": "r²SCAN", "starting_structure": "a calculated one from the Alexandria database"}, "ground_state": {"method": "r²SCAN", "program": "our DFT code", "energy_above_hull_meV_per_atom": 12, "magnetic_order": "none"}, "notes_on_the_results": {"notes": ["Charges from +3 to −1 were calculated, in a supercell of 70 atoms whose images lie 10.1 Å apart. There, at one mean-value k-point, away from Γ, VASP relaxed 20 defect structures with PBEsol, and then, with r²SCAN, the best at each charge that the defect held. A relaxation stops, often at its first step in the second functional, once it is predicted to gain under 4 meV more in the first or 8 meV in the second, and that gain is counted. One that runs out of steps may have up to 50 meV left. The size correction (after Kumagai and Oba) uses a static permittivity of 5 to 26 by axis. Of three sites it is on the one that is lowest at a charge of −1, by 0.58 and 0.85 eV in PBEsol. Its other charges were started only there, and on another site its levels may differ.", "VASP then ran HSE06 on five of the defect's structures and on the perfect cell, with the atoms held. Those are the states that were stable in r²SCAN or might become so, and the hybrid hasn't tested any other charge. The valence-band top is the perfect cell's highest level, moved by r²SCAN's step from its k-point to the true top, and the gap of 6.4 eV is HSE06's by our DFT code.", "As the Fermi level rises through the gap, the defect's charge goes from +3 to +1, then 0, then −1. (+3/+1) lies 3.62 eV above the valence-band top and 2.75 eV below the conduction-band bottom. It takes more than one electron at once (negative U), and there the charge +2 lies 0.53 eV higher. (+1/0) lies 3.76 eV above the valence-band top and 2.62 eV below the conduction-band bottom. (0/−1) lies 4.36 eV above the valence-band top and 2.01 eV below the conduction-band bottom.", "Counting from the valence-band top, the study from r²SCAN's energies, in the same gap, has (+3/0) at 3.53 eV; (0/−1) at 4.29 eV.", "At a charge of −1, it has 2 Ti at 2.26 Å and 1 Li at 2.73 Å, where F had 2 Ti at 1.95 Å, and lies 0.7 Å off the site. At a charge of 0, with one unpaired electron and 78% of the atoms' spin on one S, it has 2 Ti at 2.40 Å, 1 Li at 2.74 Å and 6 F at 2.80 to 2.91 Å, where F had 2 Ti at 1.95 Å and 5 F at 2.68 Å, and lies 0.7 Å off the site. At a charge of +1, it has 1 F at 1.68 Å, where F had 2 Ti at 1.95 Å (of which 2 Ti are now 2.45 to 2.52 Å away), and lies 0.9 Å off the site, and one F atom has moved 0.9 Å towards the defect's site. At a charge of +3, it has 2 F at 1.59 to 1.67 Å, where F had 2 Ti at 1.95 Å (of which 2 Ti are now 2.71 to 3.68 Å away), and lies 2.1 Å off the site, and one F atom has moved 2.1 Å towards the defect's site.", "At a charge of +3, HSE06 leaves a force of 0.8 eV/Å, net of any in the perfect cell, on an atom, so that state might gain up to some tenths of an eV by relaxing.", "At a charge of +3 and +1 at least one starting structure didn't settle, or rearranged the whole cell, and is left out.", "No charge more positive than +3 was calculated, though it may reach one, so a level may be missing. At a charge of +3 it has moved so far that it is really an interstitial beside a vacancy. Only the nearest neighbours are listed, so longer bonds may be left out.", "HSE06 often makes so wide a gap too narrow, by a few tenths of an eV or, in the widest, by over 2 eV, so levels may lie further from one edge or both than is given, and one just inside the true gap may be missed."], "on_the_method": {"known_error": "Only two deep acceptors' levels were checked, which were 0.06 and 0.13 eV deeper than measured."}}, "run_times": {"this_property": ["Our DFT code, r²SCAN single point (14 atoms, 63 k-points): 12 s on 4 vCPUs (Intel Xeon).", "Our DFT code, HSE06 single point with band energies (14 atoms, 32 k-points, bands at 1 k-point): 27 s on 16 vCPUs (Intel Xeon).", "Our DFT code, r²SCAN single point with band energies (14 atoms, 128 k-points, bands at 4 k-points): 10 s on 4 vCPUs (Intel Xeon).", "Our DFT code, r²SCAN DFPT Γ-point phonons, permittivity and Born charges with their ground state (14 atoms, 63 k-points, further k-points of its own for the field's response): 40 s on 16 vCPUs (Intel Xeon).", "pydefect, finite-size charge corrections, 26 runs: 2 to 3 s each on 4 vCPUs, summing to 53 s.", "Its runs, timed or not, include those on the perfect crystal, and the semilocal search for the defect's structures."]}}